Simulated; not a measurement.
{"formula": "Co21Al2B6", "space_group": "Fm-3m", "property": "electric field gradients and quadrupole couplings", "method": {"name": "r²SCAN", "program": "dft", "known_error": "In our tests on 74 crystals, none a known magnet or with a U, 83 quadrupole couplings lay typically 10% from the measured ones, but small ones can be far off, and in four salts with nearly degenerate d orbitals Fe's Mössbauer splittings were mostly 1.6 to 3 times too large."}, "notes": ["The gradients are for atoms at rest. Vzz is the tensor's principal value of largest size. A coupling is the size of eQVzz/h, for the isotope's tabulated quadrupole moment Q (Stone, IAEA, INDC(NDS)-0833, 2021). A site's number counts its element's sites in the structure's order.", "The gradients are those of the magnetic state, whose order, uneven filling of the orbitals or slight distortion can give a site a gradient or an asymmetry that the structure's symmetry forbids. Where it makes a site's atoms differ, the largest is given. An NQR line leaves out the hyperfine field of that order, which would split it.", "The remaining notes are on the crystal's structure and ground state.", "r²SCAN puts the magnetic metals Cr, Fe and Co too low in energy beside many of their compounds, so one that has been made can seem unstable, most of all where that element is among its competing phases.", "r²SCAN can give a metal moments that are too large, or that the real one lacks, and can choose the wrong order."], "caution": "Some of these results are doubtful; see the notes after them.", "values": {"sites": {"Co1": {"Vzz_1e21_V_per_m2": 0.0}, "Co2": {"Vzz_1e21_V_per_m2": -1.75, "asymmetry": 0.0, "isotope": "59Co", "quadrupole_coupling_size_MHz": 17.8, "highest_NQR_line_MHz": 3.81}, "Co3": {"Vzz_1e21_V_per_m2": 5.47, "asymmetry": 0.9, "isotope": "59Co", "quadrupole_coupling_size_MHz": 55.6, "highest_NQR_line_MHz": 10.9}, "Al": {"Vzz_1e21_V_per_m2": 0.0}, "B": {"Vzz_1e21_V_per_m2": 0.34, "asymmetry": 0.0, "Vzz_axis": "along ⟨100⟩", "isotope": "11B", "quadrupole_coupling_size_MHz": 0.333, "highest_NQR_line_MHz": 0.166}}}, "structure": {"cell": {"a": 10.385}, "sites": [["Co", "4a", 0, 0, 0], ["Co", "32f", 0.3824, 0.3824, 0.3824], ["Co", "48h", 0, 0.1711, 0.1711], ["Al", "8c", 0.25, 0.25, 0.25], ["B", "24e", 0.276, 0, 0]], "relaxed_in": "r²SCAN", "starting_structure": "a calculated one from the Open Quantum Materials Database"}, "ground_state": {"method": "r²SCAN", "program": "dft", "energy_above_hull_meV_per_atom": 32, "magnetic_order": "ferromagnetic"}, "notes_on_the_results": {"notes": ["Among the atoms of B, Vzz lies along 3 different directions.", "By Löwdin's projections, B's p orbital along the axis of Vzz holds 0.96 electrons, and the two across it 1.00 each on average. These counts move charge from anions to cations, so they compare only between sites with like neighbours, and to about 0.03 electron. In our tests an imbalance of under 0.2 electron followed the gradient poorly.", "At Co2 and Co3, a coarser mesh of k-points may change the gradient by up to a quarter, or by 0.04 × 10²¹ V/m² where it is small.", "Where the asymmetry is near 1, Vzz's sign and axis say little."]}, "run_times": {"this_property": ["r²SCAN single point with electric field gradients, 2 runs (29 atoms, spin-polarised): 37 s (7×7×7 k-mesh) and 39 s (6×6×6 k-mesh) on 16 vCPUs (AMD EPYC).", "r²SCAN single point (29 atoms, 7×7×7 k-mesh, spin-polarised): 40 s on 16 vCPUs (AMD EPYC).", "Together these used 31 vCPU-minutes."]}}